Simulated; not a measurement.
{"fragment": "RhCl(PF3)2", "formula": "RhP2ClF6", "covered_by": "H*, 8 in the cell, or 5.1 a nm²", "face": "Rh(111)", "about": "Part of a network of reactions for the thermal atomic layer deposition of Rh on itself. The slab was cut from the crystal at rev-vdW-DF2's lattice (a = 3.811 Å), and is 6.6 Å thick, with its lowest 50% of atoms held. In rev-vdW-DF2's tests of this slab with Cl, CO and an adatom, a finer k-mesh than the energies' moved an energy of adsorption by up to 0.01 eV (0.6%), a wider cell (where the site was the same) by 0.04 eV (2.1%), and more held layers by 0.06 eV (3.0%), where the percentages are of those energies' mean size. The clean slab has no moment in rev-vdW-DF2, but r²SCAN+rVV10 has a magnetic state that is 3 meV an atom lower, which isn't used.", "method": "Plane-wave PAW DFT in our DFT code. rev-vdW-DF2 made the structures and vibrations, from starts that learned potentials proposed, and r²SCAN+rVV10, optB88-vdW and RPBE are single points on those structures. optB88-vdW is close kin to rev-vdW-DF2, so their agreement shows little. RPBE has no dispersion, so it binds large fragments too weakly, to the slab and to each other. A star marks what is adsorbed. Energies are electronic, with no zero-point energy unless they say so. PET-MAD ran with D3 dispersion. The slab is Rh100, with its lowest 50 atoms held, in a cell of 1.57 nm² by 25 Å, with a dipole correction. Its k-mesh is 2×2 shifted for structures and 3×3 for energies, which are extrapolated from a Gaussian smearing of 0.2 eV. Each energy had a search for lower electronic states. rev-vdW-DF2's also tested for a magnet, and the other methods have spin only where it found one. In a bond or a structure the slab's atoms are marked (s) and the layer's (l), and z is from the slab's highest atom under the layer alone. Atoms count as bonded within 1.22 times the sum of their covalent radii plus 0.1 Å, and hollows of different stacking aren't told apart. Wavenumbers are with the slab held still, so by the reduced mass the stretch of a bond to one of its atoms is too low, by up to about half where that atom is much the lighter. The layer is held still too, so the stretch of a heavy atom's bond to one of its light atoms can be several times too low. The layer's copies are spectators, and whatever the equation names is added to them. Every structure has that same count, which stay whole on the slab but are arranged anew, and its energy is taken against the layer alone, as its own search arranged it, which needn't be the lowest way. What is added can squeeze the spectators into the rest of a small cell, which can cost more than on a wide face at this coverage. Only a metal atom that is added, bare or in a complex, may bond to spectators, and not if one of its ligands is their like. Any other bond to one counts as another species, and so as another step. Whether such a layer would form, or last at a process's temperature, isn't tested here.", "the_layer_alone_in_rev-vdW-DF2": {"copies_by_their_bonds": {"H to 3 Rh": 8}}, "known_errors": ["Against 9 binding energies of H, O and small molecules on Ru, Rh and Ir, derived from measurements, the mean absolute error was 0.33 eV (29% of the mean size) in rev-vdW-DF2, 0.49 (43%) in r²SCAN+rVV10, 0.33 (29%) in optB88-vdW and 0.29 (25%) in RPBE. In rev-vdW-DF2, all of them were too strong. RPBE's error is mostly that of NH₃ and two alkanes, which it binds too weakly or not at all. In rev-vdW-DF2, 7 differences between them of over 0.2 eV (0.61 on average) were 25% off, and 100% had the right sign. So rev-vdW-DF2 missed our pass mark (0.2 eV and 25%, with differences under 50% off and 85% right in sign). Trends between faces are barely tested. No measured case had a halogen, a precursor or a large ligand, or was on Mo or a compound.", "In all 26 whole reactions that were checked against tabulated enthalpies (of metal halides, carbonyls and RuO₄), all four methods put the way from the gaseous precursor to the film too far uphill, by a mean 1.6 to 1.9 eV a molecule (47% to 57% of the mean size). Their spread doesn't show this error, and how it's shared among the steps is unknown.", "That check is of clean faces. Among spectators only two values were checked, water's binding among O on Ru and CO's barrier to burning among O on Rh (with 0.44 of a layer, against the measured 0.5), and the mean absolute error was 0.18 eV (20% of the mean size) in rev-vdW-DF2, 0.33 (37%) in r²SCAN+rVV10, 0.18 (21%) in optB88-vdW and 0.27 (30%) in RPBE. These are too few for a pass.", "A lower arrangement may exist. A fragment that is no step's reactant has seldom had such a start.", "Of 161 random states and tops on covered faces, a search twice as long from another seed found one lower by over 0.1 eV for 29 (18%), by 1.12 eV at most, and only a higher one for 25. It found one for 1 of the 2 that had none.", "In 14 random cases with no spin in the narrower cells, VASP's r²SCAN+rVV10 gave the saddles' heights over their two ends within 0.008 eV of this program's on average (1.0% of their mean size), and 0.04 eV at worst."], "search": "The learned potential PET-MAD relaxed 56 starts, and then 32 changes to the lowest. The starts brought the free molecule down onto the layer or into a hole in it, or took its poses from the clean face, so a lower form may lie behind a barrier. Some were set aside, as it broke up (6 starts). Another learned potential relaxed the lowest again. DFT relaxed 4 of the proposed structures.", "reaction": "RhCl(PF3)2(g) → RhCl(PF3)2*", "its_energy_eV": {"covered": {"rev-vdW-DF2": -3.26, "r²SCAN+rVV10": -3.8, "optB88-vdW": -3.32, "RPBE": -1.34, "range": "2.46 eV, 84% of their mean size (0.54 eV without RPBE)", "signs": "agree"}, "clean": {"rev-vdW-DF2": -3.33, "r²SCAN+rVV10": -3.86, "optB88-vdW": -3.39, "RPBE": -1.48}}, "rise_from_the_clean_face_eV": {"rev-vdW-DF2": 0.07, "r²SCAN+rVV10": 0.06, "optB88-vdW": 0.07, "RPBE": 0.14, "range": "0.08 eV, of values near zero (0.01 eV without RPBE)", "signs": "agree"}, "entrance": "PET-MAD pressed the molecule through the layer onto the slab and lifted it off in several ways, and DFT relaxed only the highest point of the lowest one or two, with the height of its centre held and springs that keep its bonds from stretching far, which can raise it. A point whose layer then moved by over 0.8 Å is passed over, so the easiest way in may be lower. It lay 3.8 Å from the slab, and at -0.23 eV against the free molecule in rev-vdW-DF2. So no clear barrier over the gas was seen, but the potential may hide one further in.", "in_rev-vdW-DF2": {"bonded": "Rh to 3 Rh; Cl to 1 Rh; P to 1 Rh", "bonded_on_the_clean_face": "Rh to 3 Rh; Cl to 1 Rh; P to 1 Rh", "bonds_to_the_slab_Å": {"Rh1–Rh(s)": [2.53, 2.65, 2.72], "Cl2–Rh(s)": [2.38], "P8–Rh(s)": [2.23]}, "own_bonds_Å": {"Rh1–Cl2": 2.4, "Rh1–P4": 2.18, "F3–P4": 1.58, "P4–F5": 1.58, "P4–F6": 1.57, "Rh1–P8": 2.42, "F7–P8": 1.65, "P8–F9": 1.59, "P8–F10": 1.6}, "bader_charge_e": -0.26, "bader_charges_e": {"Rh1": 0.11, "Cl2": -0.38, "F3": -0.78, "P4": 2.47, "F5": -0.8, "F6": -0.79, "F7": -0.79, "P8": 2.27, "F9": -0.79, "F10": -0.78}, "work_function_eV": {"the_layer_alone": 5.48, "with_it": 5.61}, "wavenumbers_cm-1": "33 37 42 59 63 73 91 95 130 131 174 193 198 203 209 216 250 260 320 346 351 376 484 495 626 755 789 815 831 839", "to_the_nearest_spectators_Å": ["F5–H(l) 3.33", "Cl2–H(l) 3.47", "Cl2–H(l) 3.76"], "structure_Å": "Rh1 0.00 0.00 2.09; Cl2 2.22 -0.87 2.38; F3 -1.06 -1.20 4.95; P4 -0.96 -1.46 3.40; F5 -2.46 -1.88 3.15; F6 -0.32 -2.90 3.44; F7 -2.64 3.05 2.39; P8 -1.73 1.68 2.36; F9 -2.71 0.96 3.38; F10 -0.68 2.35 3.37; Rh(s) -0.29 -1.26 -0.09; Rh(s) -1.62 1.13 0.21; Rh(s) 1.08 1.14 -0.06; Rh(s) 2.42 -1.21 0.04; H(l) -2.97 -4.33 0.94; H(l) 5.12 0.36 0.94; H(l) 2.44 -4.33 0.94"}, "doubts": ["Some of these results are doubtful; see the notes after them."], "notes_on_the_results": {"doubts": ["On PET-MAD 6 of 56 starts of RhCl(PF3)2* broke up, so it may split where it reaches the slab, as most of those starts put it in a ready hole in the layer. Its state is only the lowest that stayed whole.", "On PET-MAD 12 of 64 starts of RhCl(PF3)2* on the clean face broke up, so it may split as it lands. Its state is only the lowest that stayed whole."]}, "run_times": ["a search for a fragment's layers with the learned potential PET-MAD (137 atoms): 1,607 s on 16 vCPUs (AMD EPYC).", "anneals by molecular dynamics, and relaxations with a learned potential, and not DFT (108 atoms): 67 s on one shared H100.", "relaxations with a learned potential, and not DFT, 2 runs (108 to 118 atoms): 1 s each on one shared H100.", "rev-vdW-DF2 relaxation of a slab in our DFT code, 8 runs (108 to 118 atoms): 54 to 1,155 s each on 16 vCPUs (AMD EPYC, Intel Xeon).", "rev-vdW-DF2 single point on a slab in our DFT code, with a search for lower electronic states, 8 runs (108 to 118 atoms): 47 to 1,746 s each on 16 vCPUs (AMD EPYC, Intel Xeon).", "a search for a fragment's poses with the learned potential PET-MAD (110 atoms): 782 s on 16 vCPUs (AMD EPYC).", "a search for a fragment's poses among spectators with the learned potential PET-MAD (118 atoms): 835 s on 16 vCPUs (Intel Xeon).", "r²SCAN+rVV10 single point on a slab in our DFT code, with a search for lower electronic states, 4 runs (108 to 118 atoms): 271 to 1,953 s each on 16 vCPUs (AMD EPYC, Intel Xeon).", "optB88-vdW single point on a slab in our DFT code, with a search for lower electronic states, 4 runs (108 to 118 atoms): 90 to 494 s each on 16 vCPUs (AMD EPYC, Intel Xeon).", "RPBE single point on a slab in our DFT code, with a search for lower electronic states, 4 runs (108 to 118 atoms): 66 to 215 s each on 16 vCPUs (AMD EPYC, Intel Xeon).", "rev-vdW-DF2 force constants of an adsorbate by finite differences in our DFT code, 2 runs (118 atoms): 948 to 1,353 s each on 16 vCPUs (AMD EPYC).", "rev-vdW-DF2 relaxation with a molecule's height held in our DFT code, with the learned potential PET-MAD choosing the steps, 2 runs (118 atoms): 966 to 1,547 s each on 16 vCPUs (Intel Xeon)."]}